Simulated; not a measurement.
{"material": "Ruddlesden–Popper Ba₃Hf₂O₇, as a (001) film at +2% biaxial strain", "wanted": "its permittivity, soft modes and gap, as a capacitor's dielectric", "series": ["Ruddlesden–Popper A₃Hf₂O₇, as a (001) film at +2% biaxial strain: A changes", "Ruddlesden–Popper Ba₃M₂O₇, as a (001) film at +2% biaxial strain: M changes", "Ruddlesden–Popper Baₙ₊₁HfₙO₃ₙ₊₁, as a (001) film at +2% biaxial strain: n changes", "Ruddlesden–Popper Ba₃Hf₂O₇, as a (001) film under biaxial strain: the strain changes"], "method": "Plane-wave PAW DFT in VASP 6.6.1 (a patched build, r10), at 0 K and without spin, in a neutral periodic cell, Ba₆Hf₄O₁₄. It has a cutoff of 600 eV, mostly the GW potentials, a correction for Pulay stress, and 16 k-points, moved a quarter of a step off Γ. The learned potential PET-MAD searched for distortions from 33 shaken starts, and PBEsol relaxed its lowest minimum. Each functional relaxed the atoms and the lattice itself, and went on downhill wherever a vibration at Γ was unstable, alone or with a strain, whose stiffness was taken from the learned potential. So only distortions with this cell's period were tried. The film is a bulk cell with no surfaces, which can stretch and shear out of its plane. Its strain is counted from the stress-free cell's lattice in the same functional, made tetragonal at its own volume, and is positive in tension. Force constants are by central differences: along all 69 directions in PBEsol, and along the soft and polar ones (21 in r²SCAN+rVV10 and 20 in the LDA) in the others, with PBEsol's between the rest. Optical permittivities and Born charges are by perturbation theory, which VASP doesn't have for meta-GGAs. So each permittivity that is labelled r²SCAN+rVV10 has that functional's structure and forces, but PBEsol's optical part and Born charges on that structure. For fields of 1 MV/cm, the atoms are relaxed at fixed strain under the field's forces on their zero-field Born charges, with the symmetry that the field leaves. Gaps are on a finer mesh through Γ. A hybrid's is for the r²SCAN+rVV10 structure, as PBEsol's gap there plus the hybrid's change from it on a coarse mesh. The dielectric-dependent hybrid is PBE0 with its share of exact exchange set to 1 over PBEsol's mean optical permittivity there.", "definitions": "Permittivities are relative and at fixed strain, for one domain with classical ions at 0 K, and have no part from moving walls, hopping defects or carriers. a, b and c are the conventional axes of the ideal Ruddlesden–Popper structure, as this cell deforms them. Where it shears them, values along a, b and c are along the three perpendicular directions that lie nearest to them. A mean is a third of the trace. A numerical range is for every force constant being 0.1 eV/Å² stiffer or softer, and a permittivity is given as over a value where a direction that carries a dipole is too flat to resolve. The permittivity between two fields is the change in electric displacement over the change in field, each applied to the relaxed cell. An axis's soft mode is the lowest transverse vibration that gives at least a tenth of the ions' permittivity along it, or else the one that gives most. Where several give about a tenth, a slight change in the forces can change which that is. Even with no strain, a film's plane can split equal vibrations, and so their share. A negative frequency is an imaginary one. A polar distortion is one that allows a polarisation which the ions on their ideal sites wouldn't, and may be only a dopant's off-centring. Shifts are from the nearest ideal sites, less the anions' mean shift. Their polarisation has no part from the electrons, and includes that of the atoms that move around a dopant or vacancy, which isn't ferroelectricity. Space groups hold within 0.012 Å, and coordinations are Hoppe's effective ones. A cell's framework is the bonds of the cations on Hf's sites, up to 1.3 times each one's mean length. The cell counts as its phase while it keeps most of the ideal framework's bonds, gains few others, and keeps roughly its shape, so it may be tilted, distorted, or rebuilt around a dopant.", "known_errors": ["Against measurements, where the first method is judged by marks that were set beforehand. In these checks alone, a cell with any polar distortion counts as having a 1/ε of 0, since none of the measured crystals is ferroelectric.", "1/ε of zirconates, hafnates, scandates and like perovskites at room temperature, in r²SCAN+rVV10, PBEsol and the LDA: 22 values are off by a mean 10%, 13% and 11%, or with signs −2.5%, −8% and −2.3% (mark 20%). That passes.", "1/ε between undoped oxides or their axes, in r²SCAN+rVV10, PBEsol and the LDA: 20 changes are off by 23%, 24% and 26% of their mean size (mark 50%); the sign is right in 20, 20 and 20 of 20 (mark 80%). That passes. Scored again afterwards, with each polar cell's own permittivity: 20 changes are off by 24%, 26% and 26% of their mean size; the sign is right in 20, 19 and 20 of 20.", "Anatase's soft mode under strain, with no measurement on strained rutile, in r²SCAN+rVV10, PBEsol and the LDA: 3 changes are off by 113%, 121% and 62% of their mean size (mark 50%); the sign is right in 3, 3 and 3 of 3 (mark 100%). That misses.", "The permittivity in a field has no check against measurements for such oxides.", "Undoped oxides' soft modes at room temperature, in r²SCAN+rVV10, PBEsol and the LDA: 11 values are off by a mean 17%, 27% and 15%, or with signs −14%, −27% and −9% (mark 15%). That misses.", "Lattice constants from rutile to RuO₂, IrO₂ and SnO₂, in r²SCAN+rVV10, PBEsol and the LDA: 6 changes are off by 10%, 17% and 16% of their mean size (mark 20%); the sign is right in 6, 6 and 6 of 6 (mark 100%). That passes.", "Undoped oxides' lattice constants at room temperature, in r²SCAN+rVV10, PBEsol and the LDA: 12 values are off by a mean 0.2%, 0.3% and 1.2%, or with signs −0.2%, −0.3% and −1.2% (mark 0.5%). That passes.", "Undoped oxides' optical permittivity, which for the first method is PBEsol's on its structure, in r²SCAN+rVV10, PBEsol and the LDA: 7 values are off by a mean 15%, 16% and 15%, or with signs 15%, 16% and 15% (mark 10%). That misses.", "Undoped oxides' gaps, mostly optical ones, in HSE06, the dielectric-dependent hybrid, r²SCAN+rVV10, PBEsol and the LDA: 18 values are off by a mean 8%, 6%, 29%, 42% and 40%, or with signs −2.6%, 3.0%, −29%, −42% and −40% (mark 10%); 11 changes are off by 38%, 20%, 38%, 48% and 43% of their mean size (mark 50%); the sign is right in 10, 11, 10, 9 and 10 of 11 (mark 80%). That passes.", "A ferroelectric cell's permittivity is that of one frozen domain. So a dopant or strain that makes it more polar can lower it here, and yet raise it at room temperature, by bringing the Curie point nearer. No such permittivity has a check against measurements.", "A finer k-mesh moved a soft mode's force constant by up to 0.1 eV/Å² in rutile, anatase and SrTiO₃, which is about 3% of a permittivity of 100, and 30% of one of 1,000. Equivalent axes can differ by as much. Four cases were repeated whole on finer meshes, which moved their gaps by under 1%.", "In the first 63 repeats in Quantum ESPRESSO, with other potentials, PBEsol's 1/ε differed by a median 3%. Soft crystals differed more: KTaO₃'s permittivity was about 330 here and 2,500 there, and BaO's 109 and 75.", "The learned potential slightly favours polar forms. Of the first 135 cells that were searched again from another seed, two ended lower, by 1 and 4 meV per formula unit. "], "static_permittivity_normal_to_the_film": {"r²SCAN+rVV10": 19.0, "PBEsol": 20.8, "LDA": 19.8}, "static_permittivity_along_a_b_c": {"r²SCAN+rVV10": [50.6, 50.6, 19.0], "PBEsol": [72.4, 72.4, 20.8], "LDA": [67.4, 67.4, 19.8]}, "mean_static_permittivity": {"r²SCAN+rVV10": 40.1, "PBEsol": 55.2, "LDA": 51.5}, "principal_static_permittivities": {"r²SCAN+rVV10": [19.0, 50.6, 50.6], "PBEsol": [20.8, 62.9, 81.8], "LDA": [19.8, 55.2, 79.5]}, "optical_permittivity_along_a_b_c": {"PBEsol on the r²SCAN+rVV10 structure": [4.48, 4.48, 4.58], "PBEsol": [4.49, 4.49, 4.58], "LDA": [4.5, 4.5, 4.6]}, "normal to the film": {"static_permittivity's_numerical_range": {"r²SCAN+rVV10": [18.8, 19.3], "PBEsol": [20.5, 21.1], "LDA": [19.6, 20.1]}, "permittivity_between_fields_of_±1_MV_per_cm": {"r²SCAN+rVV10": 19.0, "PBEsol": 20.8, "LDA": 19.8}, "polarisation_gained_in_each_field_uC_per_cm2": {"r²SCAN+rVV10": [1.59, 1.59], "PBEsol": [1.75, 1.75], "LDA": [1.67, 1.67]}, "energy_stored_in_each_field_J_per_cm3": {"r²SCAN+rVV10": [0.8, 0.8], "PBEsol": [0.88, 0.88], "LDA": [0.83, 0.83]}}, "soft_mode_along_a_b_c_per_cm": {"r²SCAN+rVV10": [98, 98, 126], "PBEsol": [76, 76, 117], "LDA": [77, 77, 122]}, "its_share_of_the_ions'_permittivity": {"r²SCAN+rVV10": [0.56, 0.56, 0.25], "PBEsol": [0.43, 0.43, 0.28], "LDA": [0.47, 0.47, 0.25]}, "the_cell's_lowest_and_highest_optical_vibration_per_cm": {"PBEsol": [37, 756]}, "gap_eV": {"r²SCAN+rVV10": 3.97, "PBEsol": 3.39, "LDA": 3.33, "HSE06": 5.0, "dielectric-dependent hybrid": 5.48}, "dielectric-dependent_hybrid's_share_of_exact_exchange": 0.221, "space_group": {"r²SCAN+rVV10": "I4/mmm", "PBEsol": "Cmcm", "LDA": "Cmcm"}, "a_b_c_A": {"r²SCAN+rVV10": [4.244, 4.244, 21.48], "PBEsol": [4.239, 4.239, 21.36], "LDA": [4.206, 4.206, 21.179]}, "angles_deg": {"r²SCAN+rVV10": [90.0, 90.0, 90.0], "PBEsol": [90.0, 90.0, 90.0], "LDA": [90.0, 90.0, 90.0]}, "volume_per_formula_unit_A3": {"r²SCAN+rVV10": 193.42, "PBEsol": 191.95, "LDA": 187.33}, "mean_polar_shift_of_Hf_along_a_b_c_A": {"r²SCAN+rVV10": [0.0, 0.0, 0.0], "PBEsol": [0.0, 0.0, 0.0], "LDA": [0.0, 0.0, 0.0]}, "mean_angle_at_the_anions_that_join_octahedra_deg": {"r²SCAN+rVV10": 178.9, "PBEsol": 176.6, "LDA": 175.9}, "saddles_that_it_left": {"PBEsol": ["I4/mmm, with a vibration of 34i per cm, for a gain of 1.04 meV per formula unit"]}, "as_a_film": {"normal_along_a_b_c": [0.0, 0.0, 1.0], "mean_stress_in_the_plane_GPa": {"r²SCAN+rVV10": 5.7, "PBEsol": 5.4, "LDA": 5.8}, "energy_over_the_stress-free_cell_meV_per_formula_unit": {"r²SCAN+rVV10": 139.1, "PBEsol": 132.4, "LDA": 140.3}}, "what_explains_them_in_r²SCAN+rVV10": {"by_element": {"Ba": {"mean_bond_A": 2.901, "shortest_bond_A": 2.612, "coordination": 9.6, "largest_shift_A": 0.04, "mean_PBEsol_born_charge_along_a_b_c_e": [2.6, 2.6, 2.93]}, "Hf": {"mean_bond_A": 2.104, "shortest_bond_A": 2.059, "coordination": 6.0, "largest_shift_A": 0.03, "mean_PBEsol_born_charge_along_a_b_c_e": [5.64, 5.64, 5.53]}, "O": {"largest_shift_A": 0.04, "mean_PBEsol_born_charge_along_a_b_c_e": [-2.73, -2.73, -2.84]}}, "framework's_bonds": {"ideal": 24, "lost": 0, "new": 0}, "valence_edge": {"over_the_mean_potential_at_the_oxygen_cores_eV": 121.59, "elements'_shares": {"O": 0.99}}, "conduction_edge": {"over_the_mean_potential_at_the_oxygen_cores_eV": 125.57, "elements'_shares": {"Hf": 0.88, "Ba": 0.08}}}, "changes": {"from": "Ruddlesden–Popper Ba₃Hf₂O₇, as a (001) film at 0% biaxial strain", "1000 over the static permittivity normal to the film": {"r²SCAN+rVV10": 4.6, "PBEsol": 5.0, "LDA": 5.7, "methods_agree_on_the_sign": "yes"}, "1000 over the mean static permittivity": {"r²SCAN+rVV10": -10.8, "PBEsol": -10.3, "LDA": -10.0, "methods_agree_on_the_sign": "yes"}, "the permittivity between fields of ±1 MV/cm normal to the film": {"r²SCAN+rVV10": -1.7, "PBEsol": -2.5, "LDA": -2.6, "methods_agree_on_the_sign": "yes"}, "the gap, in eV": {"r²SCAN+rVV10": -0.19, "PBEsol": -0.16, "LDA": -0.15, "HSE06": -0.19, "dielectric-dependent hybrid": -0.18, "methods_agree_on_the_sign": "yes"}}, "r²SCAN+rVV10_structure": {"cell_A": [[4.244, 4.244, 0.0], [4.244, -4.244, 0.0], [-2.122, -2.122, -10.74]], "fractional_positions": {"Ba": "0.1854 0.5000 0.3709; 0.0000 0.5000 0.0000; 0.6854 0.0000 0.3709; 0.3146 0.0000 0.6291; 0.5000 0.0000 0.0000; 0.8146 0.5000 0.6291", "Hf": "0.4029 0.5000 0.8057; 0.0971 0.0000 0.1943; 0.9029 0.0000 0.8057; 0.5971 0.5000 0.1943", "O": "0.1540 0.2500 0.8081; 0.1540 0.7500 0.8081; 0.3070 0.5000 0.6140; 0.3460 0.2500 0.1919; 0.6540 0.2500 0.8081; 0.1930 0.0000 0.3860; 0.8070 0.0000 0.6140; 0.0000 0.0000 0.0000; 0.3460 0.7500 0.1919; 0.6540 0.7500 0.8081; 0.8460 0.7500 0.1919; 0.8460 0.2500 0.1919; 0.6930 0.5000 0.3860; 0.5000 0.5000 0.0000"}}, "notes_on_the_results": {"doubts": ["The functionals end in different space groups, which adds to their differences."]}, "run_times": ["a search with the learned potential PET-MAD, 2 runs (24 atoms): 51 to 77 s each on 16 vCPUs (AMD EPYC, Intel Xeon).", "PBEsol relaxation in VASP, 5 runs (24 atoms): 284 to 766 s each on 16 vCPUs (AMD EPYC).", "PBEsol forces on displaced atoms in VASP, 7 runs (24 atoms): 885 to 1,556 s each on 16 vCPUs (AMD EPYC, Intel Xeon).", "r²SCAN+rVV10 relaxation in VASP, 3 runs (24 atoms): 827 to 1,661 s each on 16 vCPUs (AMD EPYC, Intel Xeon).", "PBEsol permittivity and Born charges by perturbation theory in VASP, 3 runs (24 atoms): 1,119 to 1,412 s each on 16 vCPUs (AMD EPYC).", "r²SCAN+rVV10 forces on displaced atoms in VASP, 9 runs (24 atoms): 667 to 1,193 s each on 16 vCPUs (AMD EPYC).", "r²SCAN+rVV10 relaxation under constant forces in VASP (24 atoms): 1,087 s on 16 vCPUs (Intel Xeon).", "r²SCAN+rVV10 levels on a fine mesh in VASP (24 atoms): 413 s on 16 vCPUs (Intel Xeon).", "PBEsol relaxation under constant forces in VASP (24 atoms): 685 s on 16 vCPUs (AMD EPYC).", "PBEsol levels on a fine mesh in VASP, 3 runs (24 atoms): 126 to 248 s each on 16 vCPUs (AMD EPYC, Intel Xeon).", "LDA relaxation in VASP, 2 runs (24 atoms): 247 to 468 s each on 16 vCPUs (Intel Xeon).", "LDA forces on displaced atoms in VASP, 4 runs (24 atoms): 195 to 1,098 s each on 16 vCPUs (AMD EPYC, Intel Xeon).", "LDA permittivity and Born charges by perturbation theory in VASP (24 atoms): 1,983 s on 16 vCPUs (AMD EPYC).", "LDA relaxation under constant forces in VASP (24 atoms): 227 s on 16 vCPUs (AMD EPYC).", "LDA levels on a fine mesh in VASP (24 atoms): 277 s on 16 vCPUs (AMD EPYC).", "HSE06 single point in VASP, 2 runs (24 atoms): 688 to 872 s each on 32 vCPUs (AMD EPYC, Intel Xeon).", "dielectric-dependent hybrid single point in VASP (24 atoms): 1,082 s on 32 vCPUs (AMD EPYC)."]}